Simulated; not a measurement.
{"formula": "Cr2O5", "space_group": "P2_12_12_1", "property": "effective masses", "method": {"name": "r²SCAN+U without spin–orbit coupling or phonons, as the bare bands' conductivity masses, averaged over each edge's carriers at 300 K", "program": "The DFT code and BoltzTraP2 26.3.1"}, "notes": ["A carrier's mass is the harmonic mean over directions.", "The distance to the next band is the least at one k-point, among the states within 0.1 eV of the edge.", "A density-of-states mass is that of one band with both spins which would hold as many carriers.", "The moments are held in their order, which a real crystal may have lost at 300 K. Another order, even of nearly the same energy, can halve or double a heavy mass.", "These masses can depend strongly on the U, and with the same U two codes differed by a quarter in one of our tests. Real carriers in such a crystal may hop as small polarons, which are left out.", "Coordinates of k are in the reciprocal axes of the conventional cell.", "The remaining notes are on the crystal's structure and ground state.", "r²SCAN+U can choose the wrong magnetic order, or give one to a crystal that really has none."], "caution": "Some of these results are doubtful; see the notes after them.", "structure": {"cell": {"a": 4.854, "b": 8.609, "c": 9.212}, "sites": [["Cr", "4a", 0.1023, 0.03, 0.2798], ["Cr", "4a", 0.1166, 0.6573, 0.911], ["O", "4a", 0.038, 0.0089, 0.455], ["O", "4a", 0.0786, 0.3144, 0.5194], ["O", "4a", 0.1809, 0.1037, 0.7268], ["O", "4a", 0.1844, 0.5166, 0.3135], ["O", "4a", 0.2298, 0.2051, 0.259]], "relaxed_in": "r²SCAN+U (U = 1 eV on Cr)", "starting_structure": "a calculated one from the Materials Project"}, "values": {"electron_mass_mₑ": 6.2, "electron_masses_by_direction_mₑ": {"along c": 5.4, "along a": 5.8, "along b": 7.8}, "electron_density_of_states_mass_mₑ": 4.6, "effective_density_of_conduction_states_at_300_K_per_cm3": 2.4e+20, "conduction_bottom_at": "Γ", "distance_to_the_next_conduction_band_of_its_spin_eV": 0.0, "distance_to_the_conduction_bottom_of_the_other_spin_eV": 1.1, "hole_mass_mₑ": 4.8, "hole_masses_by_direction_mₑ": {"along a": 2.9, "along b": 6.2, "along c": 8.6}, "hole_density_of_states_mass_mₑ": 3.9, "effective_density_of_valence_states_at_300_K_per_cm3": 1.9e+20, "valence_top_at": "zone-boundary point k = (0.5, 0, 0.5)", "distance_to_the_next_valence_band_of_its_spin_eV": 0.0, "distance_to_the_valence_top_of_the_other_spin_eV": 1.06}, "ground_state": {"method": "r²SCAN+U", "program": "dft", "energy_above_hull_meV_per_atom": 60, "magnetic_order": "ferromagnetic", "kind_of_order_is_decided_in_this_method": false}, "notes_on_the_results": {"notes": ["Two bands of one spin meet at the valence top, to within 5 meV.", "The gap of these bands, 0.52 eV, is well under HSE06's, 1.74, but HSE06 can overstate the gaps of such compounds, so either may be the nearer.", "The real crystal may be a metal, without these band edges.", "The remaining notes are on the crystal's structure and ground state.", "The magnetic order is undecided, since the lowest states are too close to rank with confidence.", "In our tests on oxides of tetravalent or pentavalent Cr, so narrow a gap in r²SCAN with a U was typically a quarter of HSE06's. So it may be several times too narrow, though the only one that we could set against measurement was too wide."], "on_the_method": {"known_error": "We have no test on magnets or on bands as narrow as its electrons' and holes', whose masses depend strongly on the functional and the U, and whose real carriers often hop as small polarons."}}, "run_times": {"this_property": ["r²SCAN+U single point with band energies, 6 runs (28 atoms, 108 k-points, spin-polarised): from 25 s (bands at 2 k-points) to 3.9 min (bands at 320 k-points) on 16 vCPUs (AMD EPYC), summing to 12 min.", "BoltzTraP2, band interpolation and Boltzmann transport (28 atoms, 10 bands, 307 irreducible k-points): 5 s on 4 vCPUs (AMD EPYC).", "Together these used 3.1 vCPU-hours."]}}